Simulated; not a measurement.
{"material": "amorphous SiO₂/largely crystalline HfO₂ with an oxide layer of 50% Ca and 50% La, at 3.6×10¹⁴ cations/cm²", "family": "thinner and thicker dipole layers between amorphous silica and largely crystalline hafnia", "design": {"dopant": "Ca", "codopant": "La", "share": 50, "cations": 4}, "added_cations_1e14_per_cm2": {"Ca": 1.81, "La": 1.81}, "method": "Learned potentials made this structure. NEP89 quenched the two films, and PET-MAD relaxed them, and then, with every mass set to 25 u, melted the middle of the stack at 5000 K, held it at 3200 K for 4.5 ps, cooled it to 1400 K in 9 ps and then to 100 K, and relaxed it. r²SCAN at 500 eV (PAW, Γ point, dipole correction) then relaxed it for up to 12 steps, towards 0.12 eV/Å. Atoms tagged 0 stayed where the potentials put them, and those tagged 2 moved as one body. The undoped stacks' and crystalline oxides' values were calculated beforehand in the DFT code, with the same PAW files. A threshold shift is the vacuum step of a blank, which is the same stack with a layer of HfO₂, less this stack's. The blank's layer has as many cations as this one. What HSE06 adds to the blank is taken from a blank with eight. No cell was tested for whether bonds still join the silica to the hafnia.", "check_against_measurements": "At this dose the method failed its check. With La, Al and Y, mean shifts from the blank were 0.165 V off, where predicting no shift gives 0.166, though the three came out in the measured order. From the stack with no layer, which wasn't the check's zero, they were 0.05 V off. The measured values were interpolated or scaled from other doses, and the other elements and quantities are unchecked at this one. No measured shift was compared for Ca. Measured with La alone, in other stacks: −55 mV for each 10¹⁴/cm² (Suarez-Segovia et al., IEEE Electron Device Letters), and −0.35 V from a cap of unknown dose (Sato et al., VLSI Symposium 2008).", "limits": "There is no silicon channel, gate metal or fixed charge, and the layer was put at the interface by hand. The potentials have no explicit long-range electrostatics. PET-MAD's energies favour large dipoles more than r²SCAN's do, so it probably exaggerates differences between layers. The slab's free faces can set its gap. The melt's height is fixed by an assumed volume for each oxide, which the added thickness mostly repeats.", "note": "This is one small glass. Its step scatters from glass to glass by 0.6 to 1.2 V, depending on the layer, so only the mean of many is a prediction. A state's shares are as the DFT code divides it among the atoms, and another division would give other shares.", "zero_of_the_shifts": "The blank only adds HfO₂ to HfO₂, which should shift nothing, yet its vacuum step lies 0.21 ± 0.05 V from that of the stack with no layer, for an unknown cause. So the zero of these shifts is unsure by about that much, and those from the blank were mostly more negative than the measured ones.", "threshold_shift_of_all_cells_V": {"mean": -0.35, "standard_error": 0.078, "cells": 127, "mean_from_the_stack_with_no_layer": -0.136}, "r2SCAN": {"vacuum_step_hafnia_less_silica_eV": -3.026, "slab_gap_eV": 2.54, "highest_filled_state_shares": {"O": 0.95, "Si": 0.04, "Hf": 0.0, "Ca": 0.01, "La": 0.0}, "lowest_empty_state_shares": {"O": 0.39, "Si": 0.0, "Hf": 0.59, "Ca": 0.0, "La": 0.01}, "threshold_shift_V": 1.853, "largest_force_left_eV_per_angstrom": 0.072, "dopants": {"Ca": {"effective_coordination_number": 3.92, "oxygen_bond_angstrom": 2.295, "share_of_its_oxygens_on_Si": 0.75, "share_of_its_oxygens_on_Hf": 0.38}, "La": {"effective_coordination_number": 4.42, "oxygen_bond_angstrom": 2.378, "share_of_its_oxygens_on_Si": 0.18, "share_of_its_oxygens_on_Hf": 0.82}}, "Si_O_Si_bridges": 40, "oxygens_on_one_Si": 16, "O_O_bonds": 0}, "structure_from_the_learned_potentials": {"cell_angstrom": [10.5, 10.5, 28.0], "elements": "O Si O Si O O O Si O O Si Si O O Si Si O Si O Si O O O O O O Si O O Si Si O Si O O O O O O O O O Si O Si Si Si Si O O O O O O O O Si Si O O O O Si Si O O Si O O O O Si O O Hf O Hf O O O O O O O Hf Hf O Hf O O O O O O O O O O O Hf O Hf O O O Hf Hf O Hf O Hf O O O O Hf O O O O O Hf Hf Hf O Hf O Hf O O O O O Hf Hf O Hf Hf Hf O Hf O Hf O Ca Ca O O La O O O La", "tags": "100110101110011100010110001110011100100000011001011110001000101100111110121121111111111222122111222222212111222122212121222111112221211222211122111111111", "positions_angstrom": [[5.241, 1.852, 12.159], [8.084, 5.656, 6.692], [2.458, 1.23, 7.888], [1.322, 2.053, 11.214], [4.298, 6.339, 10.05], [4.621, 7.228, 5.597], [1.285, 0.593, 10.541], [8.967, 0.831, 7.276], [8.449, 7.676, 19.157], [6.732, 8.691, 11.037], [4.76, 5.765, 11.475], [7.81, 8.662, 6.893], [7.625, 8.585, 8.527], [8.144, 6.513, 10.627], [2.244, 7.096, 12.366], [6.932, 9.584, 9.663], [8.011, 5.58, 8.32], [2.859, 3.557, 5.859], [8.404, 7.239, 6.365], [9.586, 4.259, 14.406], [5.014, 1.647, 7.335], [5.968, 6.577, 12.201], [7.584, 2.922, 11.558], [6.356, 9.006, 6.261], [0.539, 3.223, 8.057], [4.599, 8.04, 8.06], [5.998, 2.836, 11.115], [9.418, 4.375, 10.166], [3.365, 5.803, 12.44], [5.016, 5.669, 6.011], [3.93, 6.607, 8.487], [8.282, 8.652, 15.133], [1.225, 7.41, 9.322], [2.107, 2.95, 10.053], [9.648, 1.973, 6.328], [4.716, 5.544, 7.589], [9.734, 9.558, 10.981], [10.43, 6.488, 9.044], [6.643, 5.344, 5.927], [5.637, 10.237, 8.85], [2.336, 6.854, 8.244], [2.965, 3.714, 7.47], [6.07, 1.26, 8.482], [9.337, 4.363, 12.816], [7.064, 9.01, 16.045], [10.417, 3.417, 6.538], [4.815, 8.59, 6.531], [7.347, 7.353, 11.715], [9.85, 0.458, 8.571], [7.51, 0.455, 10.218], [6.659, 1.05, 14.111], [1.956, 2.294, 12.686], [1.704, 7.148, 10.866], [3.967, 4.629, 5.264], [7.546, 1.38, 7.834], [0.984, 8.976, 9.136], [5.161, 1.603, 13.751], [3.644, 0.997, 6.746], [3.87, 9.921, 6.316], [9.304, 4.615, 6.307], [5.259, 4.254, 11.374], [1.226, 3.705, 5.555], [9.04, 5.806, 9.519], [9.102, 3.511, 11.459], [8.76, 9.914, 6.488], [3.258, 1.998, 5.499], [0.112, 10.17, 9.814], [3.292, 7.953, 16.354], [5.777, 2.432, 9.596], [8.309, 3.464, 15.126], [8.432, 7.57, 12.893], [2.073, 2.758, 8.423], [6.692, 2.279, 16.899], [3.2, 9.096, 20.914], [10.145, 1.3, 18.566], [5.48, 9.178, 15.562], [1.447, 7.982, 21.2], [0.609, 0.145, 17.289], [3.984, 0.515, 14.078], [1.492, 2.203, 19.067], [7.455, 10.438, 16.701], [8.607, 5.512, 17.963], [4.735, 2.648, 18.879], [1.405, 7.799, 18.903], [3.239, 1.24, 18.588], [4.68, 8.785, 17.61], [2.981, 9.796, 18.128], [10.198, 0.068, 22.302], [8.446, 4.166, 22.728], [4.945, 4.166, 22.736], [10.48, 7.617, 16.592], [8.449, 1.36, 22.677], [1.45, 9.42, 22.726], [5.278, 10.473, 18.521], [9.469, 2.179, 16.872], [0.556, 3.703, 14.756], [10.197, 9.096, 20.913], [8.446, 9.418, 22.728], [4.947, 6.609, 22.679], [3.199, 5.316, 22.305], [10.194, 1.319, 20.718], [3.2, 0.065, 22.305], [1.444, 6.61, 22.671], [8.333, 2.721, 19.047], [1.443, 1.362, 22.675], [1.475, 8.894, 17.032], [10.199, 6.716, 18.486], [1.061, 6.915, 13.469], [6.698, 0.066, 22.305], [3.2, 3.846, 20.914], [8.446, 2.73, 21.203], [6.224, 4.764, 17.615], [6.694, 3.847, 20.915], [3.199, 1.319, 20.722], [4.948, 9.417, 22.732], [8.097, 3.758, 17.282], [6.692, 6.57, 20.723], [3.222, 8.307, 12.825], [6.695, 9.098, 20.913], [1.765, 9.574, 15.064], [10.197, 6.568, 20.718], [8.446, 7.981, 21.202], [6.696, 5.315, 22.306], [9.741, 7.462, 14.382], [4.934, 7.384, 18.99], [8.17, 1.36, 15.367], [8.624, 0.092, 18.975], [3.62, 9.128, 14.527], [1.45, 4.168, 22.728], [3.199, 6.569, 20.721], [4.951, 1.36, 22.681], [3.294, 1.898, 16.717], [8.449, 6.607, 22.672], [4.793, 3.265, 16.697], [6.888, 6.495, 18.611], [10.198, 3.844, 20.913], [4.947, 7.979, 21.204], [1.449, 2.73, 21.201], [10.198, 5.316, 22.302], [6.669, 7.91, 17.193], [6.971, 1.002, 18.6], [9.621, 0.823, 14.219], [4.946, 2.729, 21.205], [6.696, 1.321, 20.721], [8.458, 0.328, 12.114], [2.752, 4.321, 14.145], [3.555, 4.743, 16.413], [0.841, 5.138, 18.385], [2.917, 5.555, 18.514], [4.792, 2.952, 14.623], [9.318, 5.724, 15.036], [10.157, 2.285, 11.433], [1.262, 1.402, 14.843]]}, "structure_after_r2SCAN": {"cell_angstrom": [10.5, 10.5, 28.0], "elements": "O Si O Si O O O Si O O Si Si O O Si Si O Si O Si O O O O O O Si O O Si Si O Si O O O O O O O O O Si O Si Si Si Si O O O O O O O O Si Si O O O O Si Si O O Si O O O O Si O O Hf O Hf O O O O O O O Hf Hf O Hf O O O O O O O O O O O Hf O Hf O O O Hf Hf O Hf O Hf O O O O Hf O O O O O Hf Hf Hf O Hf O Hf O O O O O Hf Hf O Hf Hf Hf O Hf O Hf O Ca Ca O O La O O O La", "tags": "100110101110011100010110001110011100100000011001011110001000101100111110121121111111111222122111222222212111222122212121222111112221211222211122111111111", "positions_angstrom": [[5.209, 1.801, 12.047], [8.084, 5.656, 6.692], [2.458, 1.23, 7.888], [1.325, 2.057, 11.185], [4.312, 6.33, 10.043], [4.621, 7.228, 5.597], [1.3, 0.594, 10.526], [8.967, 0.831, 7.276], [8.408, 7.71, 18.992], [6.739, 8.673, 11.017], [4.772, 5.75, 11.458], [7.81, 8.662, 6.893], [7.625, 8.585, 8.527], [8.145, 6.457, 10.63], [2.246, 7.072, 12.311], [6.927, 9.58, 9.648], [8.011, 5.58, 8.32], [2.859, 3.557, 5.859], [8.404, 7.239, 6.365], [9.558, 4.282, 14.303], [5.014, 1.647, 7.335], [5.963, 6.572, 12.2], [7.587, 2.903, 11.552], [6.356, 9.006, 6.261], [0.539, 3.223, 8.057], [4.599, 8.04, 8.06], [6.009, 2.831, 11.08], [9.416, 4.328, 10.094], [3.368, 5.796, 12.406], [5.016, 5.669, 6.011], [3.93, 6.607, 8.487], [8.313, 8.748, 15.015], [1.22, 7.411, 9.298], [2.112, 2.966, 10.049], [9.648, 1.973, 6.328], [4.716, 5.544, 7.589], [9.762, 9.552, 10.984], [10.43, 6.488, 9.044], [6.643, 5.344, 5.927], [5.637, 10.237, 8.85], [2.336, 6.854, 8.244], [2.965, 3.714, 7.47], [6.07, 1.26, 8.482], [9.347, 4.41, 12.717], [7.047, 9.024, 15.888], [10.417, 3.417, 6.538], [4.815, 8.59, 6.531], [7.339, 7.326, 11.681], [9.85, 0.458, 8.571], [7.508, 0.448, 10.21], [6.625, 1.005, 14.004], [1.968, 2.313, 12.657], [1.685, 7.108, 10.835], [3.967, 4.629, 5.264], [7.546, 1.38, 7.834], [0.984, 8.976, 9.136], [5.133, 1.568, 13.634], [3.644, 0.997, 6.746], [3.87, 9.921, 6.316], [9.304, 4.615, 6.307], [5.266, 4.238, 11.392], [1.226, 3.705, 5.555], [9.052, 5.785, 9.503], [9.101, 3.492, 11.4], [8.76, 9.914, 6.488], [3.258, 1.998, 5.499], [0.12, 10.174, 9.804], [3.265, 7.944, 16.259], [5.805, 2.468, 9.555], [8.271, 3.462, 14.978], [8.42, 7.546, 12.86], [2.073, 2.758, 8.423], [6.66, 2.305, 16.755], [3.16, 9.11, 20.746], [10.105, 1.324, 18.405], [5.458, 9.164, 15.401], [1.408, 7.996, 21.032], [0.58, 0.16, 17.154], [3.95, 0.493, 13.973], [1.451, 2.218, 18.918], [7.365, 10.452, 16.588], [8.572, 5.495, 17.907], [4.702, 2.671, 18.722], [1.351, 7.838, 18.762], [3.206, 1.265, 18.429], [4.678, 8.838, 17.451], [2.957, 9.828, 17.95], [10.158, 0.083, 22.135], [8.407, 4.18, 22.561], [4.906, 4.18, 22.568], [10.445, 7.635, 16.457], [8.41, 1.374, 22.51], [1.41, 9.434, 22.558], [5.222, 10.511, 18.411], [9.426, 2.19, 16.73], [0.517, 3.719, 14.682], [10.157, 9.11, 20.745], [8.407, 9.432, 22.561], [4.907, 6.623, 22.511], [3.159, 5.33, 22.137], [10.155, 1.333, 20.55], [3.16, 0.079, 22.137], [1.405, 6.624, 22.504], [8.288, 2.747, 18.886], [1.404, 1.376, 22.507], [1.446, 8.914, 16.887], [10.158, 6.729, 18.327], [1.079, 6.896, 13.434], [6.658, 0.081, 22.137], [3.16, 3.86, 20.746], [8.406, 2.745, 21.035], [6.19, 4.804, 17.429], [6.654, 3.861, 20.747], [3.16, 1.333, 20.555], [4.908, 9.431, 22.564], [8.052, 3.79, 17.11], [6.652, 6.584, 20.555], [3.226, 8.302, 12.71], [6.655, 9.112, 20.745], [1.727, 9.56, 14.936], [10.158, 6.582, 20.55], [8.406, 7.996, 21.034], [6.656, 5.329, 22.139], [9.75, 7.46, 14.304], [4.914, 7.444, 18.836], [8.133, 1.359, 15.242], [8.586, 0.125, 18.828], [3.586, 9.116, 14.405], [1.411, 4.182, 22.56], [3.159, 6.584, 20.553], [4.911, 1.374, 22.513], [3.24, 1.935, 16.569], [8.409, 6.621, 22.505], [4.766, 3.283, 16.538], [6.857, 6.52, 18.448], [10.159, 3.858, 20.746], [4.908, 7.993, 21.036], [1.41, 2.744, 21.033], [10.159, 5.33, 22.134], [6.654, 7.903, 17.015], [6.931, 1.031, 18.443], [9.596, 0.825, 14.129], [4.907, 2.743, 21.037], [6.656, 1.335, 20.553], [8.422, 0.245, 12.097], [2.708, 4.271, 13.987], [3.537, 4.753, 16.222], [0.836, 5.187, 18.188], [2.9, 5.69, 18.249], [4.792, 2.922, 14.5], [9.282, 5.731, 14.974], [10.172, 2.282, 11.421], [1.22, 1.41, 14.763]]}, "run_times": ["melt and quench of 2 cells with the learned potential PET-MAD, 64 runs (153 atoms): 2,078 to 5,791 s each on 4 vCPUs (AMD EPYC, Intel Xeon).", "r²SCAN relaxation, 127 runs (153 atoms): 92 to 796 s each on 16 vCPUs (AMD EPYC, Intel Xeon).", "HSE06 single point, 4 runs (153 atoms): 467 to 1,190 s each on 16 vCPUs (AMD EPYC, Intel Xeon)."]}